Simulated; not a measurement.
{"formula": "La4Ru2Ag5", "space_group": "P2/m", "property": "optical response and colour of a metal", "method": {"name": "r²SCAN", "program": "dft", "known_error": "In our tests on 21 metals, its reflectance near 633 nm missed the measured one by 4 percentage points in the median, but by 19 to 28 in copper, TiN and AuAl₂, and in an earlier test by 38 in VN."}, "notes": ["The spectrum is that of independent particles, without local fields or spin–orbit coupling. The free electrons' damping isn't calculated, but taken as 0.1 eV. The transitions between bands are smeared by 0.1 eV, and their lifetimes, which would smooth peaks and dips, are left out.", "A reflectance is a flat surface's at normal incidence, and the colour is that of its mirror reflection in daylight. They and ε are means over polarisations. The film is free-standing and has that mean ε, and the sunlight is AM1.5G. The sphere is far smaller than the wavelength, and a value for a range is a mean over photon energy.", "r²SCAN puts the filled d bands of Ag too high, so any transitions from them begin too low, in a true metal by some tenths of an eV. r²SCAN misplaces the f levels of La, so the transitions from or to them are unreliable.", "The lowest plasmon is taken as the first energy at which ε₁ rises through zero with an ε₂ under 2, or under 5 if that zero is sharp. The strongest peak of energy loss can lie far higher. Over 8 eV ε₁ often grazes zero, so the plasmon can be many eV wide, and another zero could have counted. Its energy hasn't been tested against measurement."], "structure": {"cell": {"a": 7.489, "b": 4.106, "c": 8.794, "beta": 96.27}, "sites": [["La", "2m", 0.2689, 0, 0.595], ["La", "2m", 0.2959, 0, 0.1628], ["Ru", "2n", 0.4522, 0.5, 0.3581], ["Ag", "1b", 0, 0.5, 0], ["Ag", "2n", 0.0507, 0.5, 0.3383], ["Ag", "2n", 0.3358, 0.5, 0.8821]], "relaxed_in": "r²SCAN", "starting_structure": "a calculated one from the Alexandria database"}, "values": {"unscreened_plasma_energy_of_free_electrons_eV": 2.66, "least_unscreened_plasma_energy_over_polarisations_eV": 2.35, "polarisation_of_plasmon_and_onset": "in the direction in which the crystal conducts best", "lowest_plasmon_eV": 11.25, "interband_onset_eV": null, "reflectance_percent": {"450 nm": 51, "550 nm": 54, "633 nm": 55, "650 nm": 55}, "permittivity_at_633_nm": {"ε1": -1.8, "ε2": 20}, "interband_ε2": {"0.5 eV": 65, "0.75 eV": 43, "1 eV": 35, "1.25 eV": 29, "1.5 eV": 28, "2 eV": 19, "3 eV": 12, "5 eV": 5.3}, "plasmonic_quality_−ε1/ε2_at_633_nm": 0.09, "colour_CIELAB": {"L*": 79, "a*": -1, "b*": 3, "C*": 3}, "sunlight_absorbed_by_an_opaque_piece_percent": 42, "daylight_through_a_10_nm_film_percent": 24, "width_of_hyperbolic_range_eV": 0.0, "absorption_of_a_small_sphere_in_water_um2_per_um3": {"400 to 700 nm": 18, "700 to 1350 nm": 5.2}, "mean_interband_ε2_from_800_to_2500_nm": 37}, "ground_state": {"method": "r²SCAN", "program": "dft", "energy_above_hull_meV_per_atom": 50, "magnetic_order": "none"}, "notes_on_the_results": {"notes": ["The free electrons' plasma energy is 2.66 eV (2.9 along b, 2.7 at 39° from c and 2.4 at 45° from a). The plasmon is given for light polarised in the direction in which the crystal conducts best. That polarisation's ε₁ first rises through zero at 1.11 eV, but with an ε₂ of 26 that is too damped to count as a plasmon. The lowest zero that is sharp, or has little loss, is the plasmon at 11.25 eV.", "For light polarised in the direction in which the crystal conducts best, the ε₂ of the transitions between bands is already over 1 at 0.3 eV, the lowest energy that is looked at, so no onset is given. A clear window, in which it stays under 1 just above the plasmon, is looked for only where the plasmon lies under 5 eV.", "At 633 nm, depending on the polarisation, the reflectance runs from 53 to 57%, a contrast of 4 points.", "The absorption of a small sphere of it in water has no strong, clear peak between 0.5 and 5 eV, but rises to 87 μm² per μm³ by 5 eV. The sphere's plasmon needs ε₁ near −3.5 and a small ε₂.", "From 0.3 eV, the lowest energy that is looked at, to 1.68 eV, ε₁ is negative for one polarisation and positive for another, and that is the widest of several such stretches. But to count as hyperbolic it has to be larger in size than ε₂ in both, and no such range is 0.05 eV wide. Within that stretch it comes nearest at 0.64 eV, where ε is −21 + 46i along b and 15 + 57i at 44° from c."]}, "run_times": {"this_property": ["r²SCAN single point with independent-particle optics (11 atoms, 240 k-points, 120-point k-mesh for the optics, 220 bands, k·p interpolation between the k-points): 72 s on 16 vCPUs (AMD EPYC)."]}}